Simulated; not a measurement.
{"formula": "Sr2Au3Zn4In", "space_group": "P-4m2", "property": "electric field gradients and quadrupole couplings", "method": {"name": "r²SCAN", "program": "dft", "known_error": "In our tests on 74 crystals, 83 quadrupole couplings of various elements lay typically 10% from the measured ones, and within 25% four times in five, though small ones can be far off."}, "notes": ["Spin–orbit coupling is left out, which can move the gradients at and beside Au and In. In our tests it moved some heavy elements' by next to nothing, and Bi's in Bi₂Se₃ by over half."], "caution": "Some of these results are doubtful; see the notes after them.", "structure": {"cell": {"a": 4.391, "c": 11.221}, "sites": [["Sr", "2g", 0, 0.5, 0.2556], ["Au", "1a", 0, 0, 0], ["Au", "2g", 0, 0.5, 0.6293], ["Zn", "1c", 0.5, 0.5, 0.5], ["Zn", "1d", 0, 0, 0.5], ["Zn", "2g", 0, 0.5, 0.8593], ["In", "1b", 0.5, 0.5, 0]], "relaxed_in": "r²SCAN", "starting_structure": "a calculated one from the Alexandria database"}, "values": {"sites": null}, "ground_state": {"method": "r²SCAN", "program": "dft", "energy_above_hull_meV_per_atom": 16, "magnetic_order": "none"}, "notes_on_the_results": {"notes": ["The gradients are for atoms at rest. Vzz is the tensor's principal value of largest size, in 10²¹ V/m², and η its asymmetry. C_Q is the size of eQVzz/h, for ¹⁹⁷Au, which has spin 3/2 and Q = +547 mb (Stone, IAEA, INDC(NDS)-0833, 2021). A site's number counts its element's sites in the structure's order. None is given as a value, since a gradient at Au didn't settle.", "The gradient at Au1 didn't settle, since its Vzz of about +3.04 changes by 0.87 on a coarser mesh of k-points.", "At Au2, Vzz = −12.9 along c (towards a neighbouring Zn) and η = 0.10, so ¹⁹⁷Au has C_Q = 171 MHz and its NQR line at 85.5 MHz.", "By Löwdin's projections, Au2's d orbitals hold 9.74 electrons, and dxy + dx²−y² − (dxz + dyz)/2 − dz² is 0.00, with z along the axis of Vzz. These counts move charge from anions to cations, so they compare only between sites with like neighbours, and to about 0.03 electron. A positive imbalance makes Vzz more positive, but uneven p orbitals, which aren't counted, often outweigh it.", "Vzz at other sites: Sr +2.45, Zn1 +0.39, Zn2 +0.11, Zn3 −2.52, In −9.06. Vzz at Zn2 is unsure, since it changes much with the k-points.", "At another element's site that isn't called unsure, a coarser mesh of k-points may change the gradient by up to a quarter, or by 0.04 × 10²¹ V/m² where it is small."]}, "run_times": {"this_property": ["r²SCAN single point with electric field gradients (10 atoms, 1,690 k-points, 800 eV cutoff): 90 s on 16 vCPUs (AMD EPYC).", "r²SCAN single point with electric field gradients (10 atoms, 800 k-points, 800 eV cutoff): 2.5 min on 4 vCPUs (AMD EPYC).", "r²SCAN single point (10 atoms, 384 k-points): 45 s on 4 vCPUs (AMD EPYC).", "Together these used 37 vCPU-minutes."]}}